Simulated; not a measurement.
{"formula": "RbBiCdSe3", "space_group": "P2_1/m", "property": "relaxed structure and formation energy", "method": {"name": "r²SCAN+rVV10", "program": "dft"}, "notes": ["A learned potential took the relaxation's first steps, and DFT finished it. No distortion of lower symmetry was looked for, except any that an order of spins or orbitals brings, so the crystal may be unstable against one.", "The values with spin–orbit coupling rest on a further run, with no atom moved. All the others leave it out. In our tests on four compounds of Pb, formation energies lay 0.12 eV per atom below measured enthalpies on average without the coupling, and 0.03 below with it.", "The hull is built from a list of measured and predicted phases of these elements, in the same method. Most of those were relaxed by a learned potential and then loosely by DFT, which in a few left the potential's cell as it was.", "Without spin–orbit coupling, which lowers free atoms of Tl, Pb, Bi and Po, the cohesive energy is too high.", "A label such as Se1 counts that element's sites, in the structure's order.", "The formation energy is relative to bcc Rb, rhombohedral Bi, hcp Cd and trigonal Se.", "Our list of phases has no other structure of this formula, so none was compared.", "Without spin–orbit coupling, the gap in r²SCAN+rVV10 of a compound of Pb, Bi or Po can be far wider than the real one, as it is in PbTe and Bi₂Te₃.", "With spin–orbit coupling a gap in r²SCAN+rVV10 is usually too narrow, so it needn't be nearer the real one than the gap without."], "structure": {"cell": {"a": 9.221, "b": 4.307, "c": 10.068, "beta": 106.29}, "sites": [["Rb", "2e", 0.205, 0.25, 0.2438], ["Bi", "2e", 0.6687, 0.25, 0.1248], ["Cd", "2e", 0.0906, 0.25, 0.6139], ["Se", "2e", 0.1148, 0.25, 0.8808], ["Se", "2e", 0.5443, 0.25, 0.8435], ["Se", "2e", 0.7881, 0.25, 0.471]], "relaxed_in": "r²SCAN+rVV10", "before_relaxation": {"source": "a calculated one from the Alexandria database", "space_group": "P2_1/m", "cell": {"a": 9.538, "b": 4.362, "c": 10.312, "beta": 106.58}, "sites": [["Rb", "2e", 0.2001, 0.25, 0.2371], ["Bi", "2e", 0.6636, 0.25, 0.1283], ["Cd", "2e", 0.0908, 0.25, 0.6114], ["Se", "2e", 0.1254, 0.25, 0.8768], ["Se", "2e", 0.5478, 0.25, 0.8497], ["Se", "2e", 0.7925, 0.25, 0.4737]]}}, "values": {"formation_energy_eV_per_atom": -0.832, "energy_above_hull_meV_per_atom": 21, "cohesive_energy_eV_per_atom": 2.97, "band_gap_eV": 1.84, "gap_is_direct": false, "least_direct_gap_eV": 2.06, "density_g_per_cm3": 5.57, "volume_Å3_per_atom": 31.98, "magnetic_order": "none", "formation_energy_with_spin_orbit_eV_per_atom": -0.784, "band_gap_with_spin_orbit_eV": 1.27, "least_direct_gap_with_spin_orbit_eV": 1.48, "dimensions_of_bonding": 3, "is_polar": false, "nearest_neighbours_Å": {"Cd–Se": 2.63, "Bi–Se": 2.74, "Rb–Se": 3.45}, "neighbours": {"Rb": "7 Se (2 at 3.45, 1 at 3.51 and 4 at 3.58 Å)", "Bi": "6 Se at 2.74 to 3.35 Å", "Cd": "4 Se (1 at 2.63, 2 at 2.67 and 1 at 2.76 Å) and 2 Cd at 3.25 Å [CdSe₄ tetrahedron, angles 107 to 114°]", "Se1": "1 Cd at 2.63 Å, 2 Bi at 2.95 Å and 3 Rb (1 at 3.51 and 2 at 3.58 Å)", "Se2": "3 Bi (1 at 2.74 and 2 at 2.99 Å) and 2 Rb at 3.45 Å", "Se3": "3 Cd (2 at 2.67 and 1 at 2.76 Å), 1 Bi at 3.35 Å and 2 Rb at 3.58 Å"}, "shortest_distances_of_other_pairs_Å": {"Bi–Cd": 3.63}, "lowest_mixture_of_other_formulas": [{"formula": "RbBiSe2", "space_group": "R-3m", "share_of_atoms": 0.667, "formation_energy_eV_per_atom": -0.917, "structure_is_by_analogy": true}, {"formula": "CdSe", "space_group": "P6_3mc", "share_of_atoms": 0.333, "formation_energy_eV_per_atom": -0.726, "structure_is_from": "the Materials Project"}], "energy_above_that_mixture_meV_per_atom": 21}, "notes_on_the_results": {"notes": ["Through its 6 Se, Bi shares edges with 4 Bi and 2 Cd, and a corner with 1 Cd. Through its 4 Se, Cd shares edges with 2 Bi and 2 Cd, and corners with 1 Bi and 2 Cd (Cd–Se–Cd 107°). That count leaves out Rb.", "No moments survive from a start with parallel spins.", "The band gap is indirect, from a point near k = (0.02, 0.18, 0.43) to the zone-boundary point k = (0.5, 0, −0.5). The least direct gap lies at the zone-boundary point k = (0.5, 0, 0). Here k is in the reciprocal axes of the conventional cell."], "on_the_method": {"known_error": "On compounds with a large volume per atom in our tests, it missed measured formation enthalpies by 0.06 eV per atom and volumes by 1.7% on average. Its competing phases and elements may have used any of our builds. Put on one zero, their energies agreed within 0.13 meV per atom in nine of ten, but about one magnetic run in fifty ended in another state."}}, "run_times": {"relaxation_and_ground_state": ["The learned potential PET-MAD, first guess at the structure, which DFT may not use (12 atoms): 8 s on 4 vCPUs (AMD EPYC).", "r²SCAN+rVV10 single point, 2 runs (12 atoms): 7 s (18 k-points) and 24 s (24 k-points, spin-polarised) on 4 vCPUs (Intel Xeon).", "r²SCAN+rVV10 single point (12 atoms, 100 k-points): 7 s on 16 vCPUs (Intel Xeon).", "r²SCAN+rVV10 relaxation (12 atoms, 24 k-points, 7 steps): 10 s on 16 vCPUs (Intel Xeon).", "r²SCAN+rVV10 single point with band energies, 2 runs (12 atoms, 24 k-points): 12 s (bands at 44 k-points) and 16 s (bands at 70 k-points) on 16 vCPUs (Intel Xeon).", "r²SCAN+rVV10 single point with band energies (12 atoms, 24 k-points, bands at 15 k-points): 18 s on 4 vCPUs (Intel Xeon).", "r²SCAN+rVV10+SOC single point with band energies, 2 runs (12 atoms, 18 k-points): 18 s (bands at 14 k-points) and 18 s (with a search for the band edges over many further k-points) on 16 vCPUs (Intel Xeon).", "Together these used 25 vCPU-minutes."]}}